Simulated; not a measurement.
{"formula": "VRhIrGa", "space_group": "I-4m2", "property": "optical response and colour of a metal", "method": {"name": "r²SCAN", "program": "dft", "known_error": "In our tests on 21 metals, its reflectance near 633 nm missed the measured one by 4 percentage points in the median, but by 19 to 28 in copper, TiN and AuAl₂, and in an earlier test by 38 in VN."}, "notes": ["The spectrum is that of independent particles, without local fields or spin–orbit coupling. The free electrons' damping isn't calculated, but taken as 0.1 eV. The transitions between bands are smeared by 0.1 eV, and their lifetimes, which would smooth peaks and dips, are left out.", "A reflectance is a flat surface's at normal incidence, and the colour is that of its mirror reflection in daylight. They and ε are means over polarisations. The film is free-standing and has that mean ε, and the sunlight is AM1.5G. The sphere is far smaller than the wavelength, and a value for a range is a mean over photon energy.", "These are the figures of the magnetic order that is given, and can change much with that order. The plasma energy and colour can be far off if the moments are false. Its magnetic order, with its orbitals, has less symmetry than the structure, and so adds to any difference between polarisations. Domains, or warmth, would average that part out.", "The lowest plasmon is taken as the first energy at which ε₁ rises through zero with an ε₂ under 2, or under 5 if that zero is sharp. The strongest peak of energy loss can lie far higher. Over 8 eV ε₁ often grazes zero, so the plasmon can be many eV wide, and another zero could have counted. Its energy hasn't been tested against measurement.", "The remaining notes are on the crystal's structure and ground state.", "r²SCAN can give a metal moments that are too large, or that the real one lacks, and can choose the wrong order."], "structure": {"cell": {"a": 3.961, "c": 6.984}, "sites": [["V", "2a", 0, 0, 0], ["Rh", "2c", 0, 0.5, 0.25], ["Ir", "2d", 0, 0.5, 0.75], ["Ga", "2b", 0, 0, 0.5]], "relaxed_in": "r²SCAN", "starting_structure": "a calculated one from the Alexandria database"}, "values": {"unscreened_plasma_energy_of_free_electrons_eV": 3.73, "least_unscreened_plasma_energy_over_polarisations_eV": 2.57, "polarisation_of_plasmon_and_onset": "along c", "lowest_plasmon_eV": 13.81, "interband_onset_eV": null, "reflectance_percent": {"450 nm": 62, "550 nm": 58, "633 nm": 55, "650 nm": 55}, "permittivity_at_633_nm": {"ε1": 17, "ε2": 31}, "interband_ε2": {"0.5 eV": 37, "0.75 eV": 23, "1 eV": 25, "1.25 eV": 25, "1.5 eV": 25, "2 eV": 31, "3 eV": 27, "5 eV": 9.4}, "colour_CIELAB": {"L*": 81, "a*": -1, "b*": -4, "C*": 4}, "sunlight_absorbed_by_an_opaque_piece_percent": 42, "daylight_through_a_10_nm_film_percent": 12, "width_of_hyperbolic_range_eV": 0.0, "absorption_of_a_small_sphere_in_water_um2_per_um3": {"400 to 700 nm": 7.2, "700 to 1350 nm": 3.6}, "mean_interband_ε2_from_800_to_2500_nm": 26}, "ground_state": {"method": "r²SCAN", "program": "dft", "energy_above_hull_meV_per_atom": 68, "magnetic_order": "ferromagnetic"}, "notes_on_the_results": {"notes": ["The free electrons' plasma energy is 3.73 eV (2.6 across c and 5.3 along c). The plasmon is given for light polarised along c, where the crystal conducts best. That polarisation's ε₁ first rises through zero at 1.25 eV, but with an ε₂ of 21 that is too damped to count as a plasmon. The lowest zero that is sharp, or has little loss, is the plasmon at 13.81 eV.", "Up to 8 eV, the mean ε₂ of the transitions between bands has a local peak of 37 at 2.5 eV. For light polarised along c, the ε₂ of the transitions between bands is already over 1 at 0.3 eV, the lowest energy that is looked at, so no onset is given. A clear window, in which it stays under 1 just above the plasmon, is looked for only where the plasmon lies under 5 eV.", "At 633 nm, depending on the polarisation, it reflects 58% across c and 50% along c, a contrast of 8 points.", "The absorption of a small sphere of it in water has no strong, clear peak between 0.5 and 5 eV, but rises to 57 μm² per μm³ by 5 eV. The sphere's plasmon needs ε₁ near −3.5 and a small ε₂.", "From 0.50 eV to 1.24 eV, ε₁ is negative for one polarisation and positive for another, and that is the widest of several such stretches. But to count as hyperbolic it has to be larger in size than ε₂ in both, and no such range is 0.05 eV wide. Within that stretch it comes nearest at 0.75 eV, where ε is 21 + 22i across c and −34 + 33i along c."]}, "run_times": {"this_property": ["r²SCAN single point with independent-particle optics (8 atoms, 2,304 k-points, 576-point k-mesh for the optics, 127 bands, k·p interpolation between the k-points, spin-polarised): 2.1 min on 16 vCPUs (AMD EPYC)."]}}